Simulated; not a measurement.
{"material": "H-MoSTe (S–Mo–Te from the bottom) on MoSe₂, antiparallel", "series": ["One layer on MoSe₂, antiparallel, on a common lattice: the upper layer changes", "H-MoSTe (S–Mo–Te from the bottom) on one layer, antiparallel, on a common lattice: the lower layer changes"], "method": "Plane-wave PAW DFT in VASP, with static nuclei and a dipole correction, for a free-standing stack. It's relaxed in r²SCAN+rVV10 at 380 eV and 12×12 k-points, and again in each of rev-vdW-DF2, optB86b-vdW and LDA, on that method's own lattice. The layers are strained to one lattice, at which their tensions cancel, so there is no moiré. HSE06-D3(BJ) gives single points on the r²SCAN+rVV10 structures, at 350 eV and 9×9 k-points. Levels are generalised Kohn–Sham ones, on the mesh and the lines of symmetry, or for HSE06 on its mesh and at the main method's edges and valleys. Spin–orbit coupling is left out unless it's named, and starts with spin were tried in r²SCAN+rVV10. Each layer's type of structure is assumed, and it may never have been made in that form. The whole upper layer is shifted along the cell's long diagonal, and at each shift only its mean place in the plane is held. Each stacking keeps its symmetry, which in the hollows is threefold. Barriers and stresses are read from a Fourier series through those energies and slopes. Real bilayers switch by moving their walls, so the barrier gives no coercive field. The FFT grids are set by hand, so that compared runs share them, and VASP warns wherever one is under its accurate size.", "definitions": "In the eclipsed stacking the facing anions lie over each other, and the hollow ones are a third and two thirds of the cell's long diagonal from it. A stacking's letters are its planes' sites from the bottom, with capitals for the anions and a space between layers. Two layers are parallel if the sites run the same way from the first plane of each to its second. The binding energy is against the layers alone on the same lattice, per area of one interface, and a spacing is between the facing planes of atoms. The potential's step is the electrostatic potential in the vacuum above less that below, and so is positive where the dipole points up. An electron's vacuum level is that much higher below than above. The polarisation is the dipole per area, which is ε₀ times the step. The moved electrons are those that cross the middle of a gap as the layers are put together.", "known_errors": ["Against measurements, r²SCAN+rVV10's mean absolute error, as a share of their mean, is 16% for the steps of BN's and four dichalcogenides' parallel stacks of 2 to 6 layers (chiefly Wang et al., arXiv:2108.07659, and Cao et al., arXiv:2407.20303; 14 values, mostly too low; 18% in changes between like cases, with 13 of 16 the right way; mark met); 2.8% for a BN bilayer's steps up to 1.7 GPa (arXiv:2609.30491; 5 values, mostly too high; 13% in changes between like cases, with 10 of 10 the right way; mark met); 6% for the splittings at K between the layers of WSe₂ (2 values; 36% in changes between like cases, with 1 of 1 the right way; mark met); 7% for bilayers' shear modes (10 values, mostly too low; 29% in changes between like cases, with 4 of 4 the right way; mark met); 6% for their breathing modes (7 values, mostly too low; 48% in changes between like cases, with 5 of 5 the right way; mark met); 51% for a shear wall's width in WS₂ (Weston et al., arXiv:1911.12664, who don't define it; 1 value, too high; mark missed); 0.3% for hexagonal layers' lattice constants, against their bulk crystals' (11 values, mostly too high; 2.2% in changes between like cases, with 53 of 53 the right way; mark met); 1.6% for the distances between layers' middles, against their bulk crystals' (13 values, mostly too high; 3.4% in changes between like cases, with 67 of 67 the right way; mark met). The marks are our own, and were set beforehand.", "Barriers and binding energies weren't checked against measurements. In an early sample of these bilayers, the bridge's energy differs from the RPA's by 6% (40 cases, and 30% at worst) in r²SCAN+rVV10, and by 77% (40 cases, mostly above, and 124% at worst) in HSE06-D3(BJ). Neither the RPA nor HSE06-D3(BJ) has its own spacings, on which that energy depends steeply.", "The LDA has no long-range dispersion. Its binding energies in an early sample of bilayers differ from r²SCAN+rVV10's by 34% (144 cases, mostly below, and 50% at worst).", "In an early sample, Quantum ESPRESSO differs from VASP by 7% (47 cases, mostly below, and at worst −9.9 against +1.9 mV) in the step, and 11% (56 cases, mostly below, and 18% at worst) in the bridge's energy. Each such percentage is the sum of the differences' sizes over the sum of the values'. A later case can differ by more than the sample's worst.", "A Janus layer's own step differs between the codes through Quantum ESPRESSO's potentials, which were made for PBE. In one MoSSe layer its step is 11% under VASP's with PseudoDojo's and 5% over with SG15's, while harder potentials move VASP's by under 2%.", "Band edges and gaps weren't checked against measurements. These methods' gaps, HSE06's included, are usually under a free layer's quasiparticle gap."], "layers_from_the_bottom": [{"layer": "MoSe₂", "structure": "trigonal prismatic (H)", "r²SCAN+rVV10": {"own_lattice_constant_A": 3.302, "strain_percent": 0.69, "size_of_its_own_step_V": 0.0}}, {"layer": "H-MoSTe (S–Mo–Te from the bottom)", "structure": "trigonal prismatic (H)", "r²SCAN+rVV10": {"own_lattice_constant_A": 3.35, "strain_percent": -0.73, "size_of_its_own_step_V": 1.536}}], "symmetry": "The two hollow stackings aren't related by symmetry, so they can differ in energy, and their dipoles needn't be opposite.", "lattice_constant_A": {"r²SCAN+rVV10": 3.325, "rev-vdW-DF2": 3.317, "optB86b-vdW": 3.314, "LDA": 3.268}, "binding_energy_in_the_lower_hollow_meV_per_A2": {"r²SCAN+rVV10": 21.67, "LDA": 13.56}, "stackings": {"first hollow": {"sites": "AbA BaB", "spacing_A": {"r²SCAN+rVV10": 3.162, "rev-vdW-DF2": 3.08, "optB86b-vdW": 3.093, "LDA": 2.968}, "potential's_step_mV": {"r²SCAN+rVV10": 1452.0, "rev-vdW-DF2": 1375.1, "optB86b-vdW": 1379.8, "LDA": 1339.1, "HSE06-D3(BJ)": 1541.6}, "upward_force_left_on_the_upper_layer_eV_per_A_per_cell": {"HSE06-D3(BJ)": -0.141}, "electrons_moved_up_1e12_per_cm2": {"r²SCAN+rVV10": [2.58]}, "shear_mode_of_rigid_layers_per_cm": {"r²SCAN+rVV10": 16.0, "rev-vdW-DF2": 16.6, "optB86b-vdW": 16.4, "LDA": 18.4}, "breathing_mode_of_rigid_layers_per_cm": {"r²SCAN+rVV10": 30.7, "rev-vdW-DF2": 31.8, "optB86b-vdW": 31.2, "LDA": 33.2}, "gap_eV": {"r²SCAN+rVV10": 0.56, "rev-vdW-DF2": 0.415, "rev-vdW-DF2 with spin–orbit coupling": 0.401, "optB86b-vdW": 0.433, "LDA": 0.342, "HSE06": 0.898}, "valence_and_conduction_edges_against_the_vacuum_above_eV": {"r²SCAN+rVV10": [-3.897, -3.338], "rev-vdW-DF2": [-3.947, -3.531], "rev-vdW-DF2 with spin–orbit coupling": [-3.929, -3.528], "optB86b-vdW": [-3.912, -3.479], "LDA": [-3.894, -3.552], "HSE06": [-4.031, -3.133]}, "their_places": {"r²SCAN+rVV10": ["Γ, with 59% and 41% on the layers from the bottom", "0.56 of the way from Γ to K, with 3% and 97% on the layers from the bottom"], "rev-vdW-DF2 with spin–orbit coupling": ["Γ, with 57% and 43% on the layers from the bottom", "0.56 of the way from Γ to K, with 3% and 97% on the layers from the bottom"], "HSE06": ["Γ, with 60% and 40% on the layers from the bottom", "0.56 of the way from Γ to K, with 2% and 98% on the layers from the bottom"]}}, "second hollow": {"sites": "AbA CbC", "energy_over_the_first_hollow_meV_per_cell": {"r²SCAN+rVV10": 8.78, "optB86b-vdW": 7.52, "LDA": 13.62, "HSE06-D3(BJ)": 5.03}, "spacing_A": {"r²SCAN+rVV10": 3.15, "rev-vdW-DF2": 3.045, "optB86b-vdW": 3.067, "LDA": 2.924}, "potential's_step_mV": {"r²SCAN+rVV10": 1412.2, "rev-vdW-DF2": 1324.0, "optB86b-vdW": 1330.8, "LDA": 1278.1, "HSE06-D3(BJ)": 1508.7}, "upward_force_left_on_the_upper_layer_eV_per_A_per_cell": {"HSE06-D3(BJ)": -0.138}, "electrons_moved_up_1e12_per_cm2": {"r²SCAN+rVV10": [3.86]}, "shear_mode_of_rigid_layers_per_cm": {"r²SCAN+rVV10": 15.0, "rev-vdW-DF2": 16.5, "optB86b-vdW": 16.0, "LDA": 17.9}, "breathing_mode_of_rigid_layers_per_cm": {"r²SCAN+rVV10": 27.3, "rev-vdW-DF2": 28.2, "optB86b-vdW": 27.7, "LDA": 27.5}, "gap_eV": {"r²SCAN+rVV10": 0.55, "optB86b-vdW": 0.412, "LDA": 0.289, "HSE06": 0.883}, "valence_and_conduction_edges_against_the_vacuum_above_eV": {"r²SCAN+rVV10": [-3.889, -3.339], "optB86b-vdW": [-3.895, -3.483], "LDA": [-3.85, -3.56], "HSE06": [-4.018, -3.134]}, "their_places": {"r²SCAN+rVV10": ["Γ, with 57% and 43% on the layers from the bottom", "0.56 of the way from Γ to K, with 3% and 97% on the layers from the bottom"], "rev-vdW-DF2 with spin–orbit coupling": ["Γ, with 54% and 46% on the layers from the bottom", "0.56 of the way from Γ to K, with 4% and 96% on the layers from the bottom"], "HSE06": ["Γ, with 58% and 42% on the layers from the bottom", "0.56 of the way from Γ to K, with 2% and 98% on the layers from the bottom"]}}, "bridge": {"sites": "midway between the hollows", "energy_over_the_first_hollow_meV_per_cell": {"r²SCAN+rVV10": 18.24, "LDA": 23.53, "HSE06-D3(BJ)": 26.45}, "spacing_A": {"r²SCAN+rVV10": 3.249, "LDA": 3.074}, "potential's_step_mV": {"r²SCAN+rVV10": 1435.9, "LDA": 1316.2, "HSE06-D3(BJ)": 1529.5}, "upward_force_left_on_the_upper_layer_eV_per_A_per_cell": {"HSE06-D3(BJ)": -0.129}}, "eclipsed": {"sites": "AbA AcA", "energy_over_the_first_hollow_meV_per_cell": {"r²SCAN+rVV10": 74.41, "optB86b-vdW": 73.7, "LDA": 74.12, "HSE06-D3(BJ)": 125.96}, "spacing_A": {"r²SCAN+rVV10": 3.73, "rev-vdW-DF2": 3.646, "optB86b-vdW": 3.652, "LDA": 3.632}, "potential's_step_mV": {"r²SCAN+rVV10": 1462.1, "rev-vdW-DF2": 1384.6, "optB86b-vdW": 1391.3, "LDA": 1355.6, "HSE06-D3(BJ)": 1555.0}, "upward_force_left_on_the_upper_layer_eV_per_A_per_cell": {"HSE06-D3(BJ)": -0.104}}}, "sliding_between_the_hollows": {"change_in_the_step_from_the_first_to_the_second_mV": {"r²SCAN+rVV10": -39.9, "rev-vdW-DF2": -51.1, "optB86b-vdW": -48.9, "LDA": -61.0, "HSE06-D3(BJ)": -32.9}, "half_the_change_in_polarisation_pC_per_m": {"r²SCAN+rVV10": 0.176, "rev-vdW-DF2": 0.226, "optB86b-vdW": 0.217, "LDA": 0.27, "HSE06-D3(BJ)": 0.145}, "methods_agree_on_that_change's_sign": "yes", "methods_agree_on_the_lower_hollow": "yes", "barrier_from_the_lower_hollow_meV_per_cell": {"r²SCAN+rVV10": 18.74, "LDA": 24.82}, "barrier_from_the_lower_hollow_meV_per_A2": {"r²SCAN+rVV10": 1.957, "LDA": 2.684}, "barrier_from_the_higher_hollow_meV_per_cell": {"r²SCAN+rVV10": 9.96, "LDA": 11.2}, "largest_shear_stress_out_of_the_lower_hollow_MPa": {"r²SCAN+rVV10": 453.0, "optB86b-vdW": 459.0, "LDA": 597.0}}, "r²SCAN+rVV10_along_the_long_diagonal": {"shift_from_the_eclipsed_stacking_A": [0.0, 0.96, 1.92, 2.4, 2.88, 3.36, 3.84, 4.799], "energy_meV_per_cell": [74.41, 46.41, 0.0, 8.97, 18.24, 15.47, 8.78, 48.96], "spacing_A": [3.73, 3.483, 3.162, 3.211, 3.249, 3.211, 3.15, 3.495], "potential's_step_mV": [1462.1, 1451.5, 1452.0, 1447.8, 1435.9, 1421.5, 1412.2, 1444.7]}, "r²SCAN+rVV10_structure_in_the_first_hollow": {"cell_A": [[2.8797, -1.6626, 0.0], [2.8797, 1.6626, 0.0], [0.0, 0.0, 24.0]], "fractional_positions": {"Se": "0.0000 0.0000 0.2948; 0.0000 0.0000 0.4326", "Mo": "0.3333 0.3333 0.3636; 0.0000 0.0000 0.6260", "S": "0.3333 0.3333 0.5643", "Te": "0.3333 0.3333 0.7052"}}, "run_times": ["r²SCAN+rVV10 relaxation in VASP, 13 runs (3 to 6 atoms): 42 to 325 s each on 8 vCPUs (AMD EPYC, Intel Xeon).", "r²SCAN+rVV10 relaxation in VASP, 8 runs (3 to 6 atoms): 89 to 495 s each on 16 vCPUs (AMD EPYC, Intel Xeon).", "r²SCAN+rVV10 single point and bands in VASP, 2 runs (6 atoms): 110 to 174 s each on 16 vCPUs (AMD EPYC).", "r²SCAN+rVV10 single points in VASP, 2 runs (6 atoms): 452 to 572 s each on 8 vCPUs (AMD EPYC).", "rev-vdW-DF2 relaxation in VASP, 18 runs (3 to 6 atoms): 38 to 287 s each on 8 vCPUs (AMD EPYC, Intel Xeon).", "rev-vdW-DF2 single point and bands in VASP, 2 runs (6 atoms): 106 to 152 s each on 8 vCPUs (AMD EPYC).", "rev-vdW-DF2 single point and bands with spin–orbit coupling in VASP, 2 runs (6 atoms): 333 to 341 s each on 16 vCPUs (AMD EPYC).", "rev-vdW-DF2 single points in VASP, 2 runs (6 atoms): 182 to 235 s each on 8 vCPUs (AMD EPYC).", "optB86b-vdW relaxation in VASP, 18 runs (3 to 6 atoms): 27 to 273 s each on 8 vCPUs (AMD EPYC).", "optB86b-vdW single point and bands in VASP, 2 runs (6 atoms): 97 to 105 s each on 8 vCPUs (AMD EPYC).", "optB86b-vdW single points in VASP, 2 runs (6 atoms): 236 to 270 s each on 8 vCPUs (AMD EPYC).", "LDA relaxation in VASP, 18 runs (3 to 6 atoms): 18 to 295 s each on 8 vCPUs (AMD EPYC, Intel Xeon).", "LDA single point and bands in VASP, 2 runs (6 atoms): 90 to 112 s each on 8 vCPUs (AMD EPYC).", "LDA single points in VASP, 2 runs (6 atoms): 210 to 247 s each on 8 vCPUs (AMD EPYC).", "HSE06-D3(BJ) single point in VASP, 4 runs (6 atoms): 1,161 to 1,860 s each on 32 vCPUs (AMD EPYC, Intel Xeon).", "r²SCAN+rVV10 single points with spin in VASP, 2 runs (6 atoms): 388 to 426 s each on 8 vCPUs (AMD EPYC).", "r²SCAN+rVV10 single points of the layers, together and alone, in VASP, 2 runs (6 atoms): 156 to 196 s each on 8 vCPUs (AMD EPYC)."]}